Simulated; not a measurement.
{"formula": "Si", "space_group": "Fd-3m", "property": "point defect", "of": {"defect": "interstitial Ar"}, "method": {"name": "HSE06 supercell at one k-point, with the atoms relaxed from where r²SCAN left them after a search in PBEsol, and corrected for its size, with r²SCAN's changes of energy in a larger supercell of 128 atoms", "program": "VASP 6.6.1, with our DFT code for the band gap and the permittivities, and pydefect 0.10.1 for the correction", "known_error": "This sort of defect wasn't checked systematically, but donors' levels deeper than 0.1 eV were 0.3 eV from measured ones on average, and anion vacancies' 0.5 eV; those tests had no larger supercell and no relaxation in the hybrid. This method failed a later check on impurities of many sorts, though it would have passed without the cases in Ge. It missed 11 of 52 measured levels, and we allowed at most a fifth. With each missed one put at a band edge, it was off by 17% of the gap on average, and a guess of mid-gap by 24%. That leaves out 54 more, which it hadn't settled or hadn't been run for. Of the 33 in hosts other than Ge it missed 2, and was off by 9%, against that guess's 24%."}, "notes": ["Charges from +2 to −2 were calculated, in a supercell of 54 atoms whose images lie 11.5 Å apart. There, at one mean-value k-point, away from Γ, VASP relaxed nine defect structures with PBEsol, and then, with r²SCAN, the best at each charge that the defect held. A relaxation stops, often at its first step in the second functional, once it is predicted to gain under 4 meV more in the first or 8 meV in the second, and that gain is counted. One that runs out of steps may have up to 50 meV left. The size correction (after Kumagai and Oba) uses a static permittivity of 11.7.", "Only its likeliest places were calculated, so a lower one may have been missed. Only the nearest neighbours are listed, so longer bonds may be left out."], "structure": {"origin_choice": 2, "cell": {"a": 5.444}, "sites": [["Si", "8a", 0.125, 0.125, 0.125]], "relaxed_in": "r²SCAN", "starting_structure": "a measured one from the Crystallography Open Database"}, "values": {"host_band_gap_eV": 1.15, "stable_charges": [0], "transition_levels": []}, "ground_state": {"method": "r²SCAN", "program": "our DFT code", "energy_above_hull_meV_per_atom": 0, "magnetic_order": "none"}, "notes_on_the_results": {"notes": ["VASP then relaxed the perfect cell and two of the defect's structures in HSE06, on the same lattice. The perfect cell's atoms hardly moved. The valence-band top is the perfect cell's highest level, moved by r²SCAN's step from its k-point to the true top, and the gap of 1.1 eV is HSE06's by our DFT code.", "With r²SCAN, VASP also relaxed the states that are stable or nearly so in a larger supercell, of 128 atoms whose images lie 15.4 Å apart, and corrected them likewise. That changed their energies by −0.12 eV at 0. HSE06 wasn't run in that cell, and its energies at those charges are given the same changes.", "The defect is neutral at every Fermi level, with no level found in the gap. No positive state was found to be stable in the gap. No negative state was found to be stable in the gap.", "Counting from the valence-band top, the study from r²SCAN's energies, in the same gap, has no level in the gap.", "At a charge of 0, it has 10 Si at 2.52 to 2.81 Å.", "In HSE06 some of the charge is in a band at a charge of −2, so that state is left out.", "The defect's own relaxation in HSE06 gained 0.00 eV at 0.", "The functionals r²SCAN, HSE06 and DD-RSH-CAM agree that this defect stays neutral, with no donor or acceptor level. These results aren't independent: each hybrid starts from r²SCAN's structures and spins and tries no other charge, and r²SCAN takes HSE06's band edges.", "Across a series of dopants between the atoms in this crystal, r²SCAN, HSE06 and DD-RSH-CAM mostly agree on the trend of the levels that all three give as values. Among 7 dopants, 17 pairs of those levels have the same charges and lie at least 5% of the gap apart in some functional, and all three put 15 of these pairs in the same order. That leaves out any level that one of them doesn't settle, on which they may agree less. On whether a dopant can turn positive, negative, both or neither anywhere in the gap, they agree for 14 of the 14 whose stable charges all three give.", "The remaining notes are on the crystal's structure and ground state.", "At its size, the gap in r²SCAN is typically 20 to 40% too narrow, by our tests, and can be under half the real one."]}, "run_times": {"this_property": ["Our DFT code, r²SCAN single point (2 atoms, 6×6×6 k-mesh): 5 s on 4 vCPUs (Intel Xeon).", "Our DFT code, HSE06 single point with band energies (2 atoms, 7×7×7 k-mesh, bands at 3 k-points): 4 s on 16 vCPUs (Intel Xeon).", "Our DFT code, r²SCAN single point with band energies (2 atoms, 432 k-points, bands at 4 k-points): 5 s on 4 vCPUs (Intel Xeon).", "Our DFT code, r²SCAN DFPT Γ-point phonons, permittivity and Born charges with their ground state (2 atoms, 7×7×7 k-mesh, 12×12×12 k-mesh for the density and further k-points of its own for the field's response): 14 s on 4 vCPUs (Intel Xeon).", "pydefect, finite-size charge corrections, 9 runs: 2 to 3 s each on 4 vCPUs (AMD EPYC), summing to 20 s.", "Its runs, timed or not, include those on the perfect crystal, and the semilocal search for the defect's structures."]}}